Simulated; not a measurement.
{"formula": "Sc3P2", "space_group": "Pnma", "property": "a calculation that gave no result", "of": {"calculation": "small strains"}, "method": {"name": "small strains, for the crystal as relaxed in r²SCAN", "program": "The DFT code for the ground state"}, "caution": "The crystal's structure or ground state is in some doubt; see the notes after the results.", "structure": {"cell": {"a": 10.166, "b": 3.724, "c": 10.05}, "sites": [["Sc", "4c", 0.0463, 0.25, 0.133], ["Sc", "4c", 0.2241, 0.25, 0.8006], ["Sc", "4c", 0.3743, 0.25, 0.0622], ["P", "4c", 0.3137, 0.25, 0.4979], ["P", "4c", 0.4886, 0.25, 0.8204]], "relaxed_in": "r²SCAN", "starting_structure": "a calculated one from the Materials Project"}, "ground_state": {"method": "r²SCAN", "program": "dft", "energy_above_hull_meV_per_atom": 19, "magnetic_order": "ferromagnetic", "kind_of_order_is_decided_in_this_method": false}, "notes_on_the_results": {"notes": ["A strained cell's electrons did not reach self-consistency.", "The remaining notes are on the crystal's structure and ground state.", "The crystal lies 19 meV per atom above another structure of this formula, one from the Materials Project in space group Pnma too but with its atoms arranged differently.", "The magnetic order is undecided, since the lowest states are too close to rank with confidence. DFT often gives a metal weak moments that the real one lacks, so this one's may not be real."]}, "run_times": {"this_calculation": ["r²SCAN relaxation in a fixed cell for the elastic constants (20 atoms, 833 k-points, spin-polarised, 6 steps): 16 min on 16 vCPUs (AMD EPYC).", "r²SCAN relaxation in a fixed cell for the elastic constants, with its SCF unconverged, 4 runs (20 atoms, 833 k-points, spin-polarised, 2 steps): 20 to 45 min each on 16 vCPUs (AMD EPYC), summing to 2.2 h.", "Together these used 39 vCPU-hours."]}}